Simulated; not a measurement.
{"formula": "BaAgGaF6", "space_group": "P312", "property": "refractive index and optical absorption", "method": {"name": "r²SCAN by independent particles, moved to HSE06's gap, without excitons, local fields, phonons or spin–orbit coupling", "program": "dft", "known_error": "In our tests on 54 crystals with direct gaps over 1.2 eV, it missed the refractive index measured below the gap by 3% on average, while Abbe numbers were about a quarter too high, and absorption near the edge was often only half the measured."}, "notes": ["The onsets rest on HSE06's gap, which is too narrow in such halides, and leave out excitons, which lower a real edge and so take back part of that error. In our tests on five, that gap lay from 1.5 eV under the measured edge of absorption to 0.3 above it.", "The remaining notes are on the crystal's structure and ground state.", "r²SCAN puts Cu's and Ag's filled d levels too high, so such a compound's gap is typically 1 to 2 eV too narrow, and can close."], "caution": "Some of these results are doubtful; see the notes after them.", "structure": {"cell": {"a": 5.794, "c": 5.236}, "sites": [["Ag", "1a", 0, 0, 0], ["Ba", "1d", "1/3", "2/3", 0.5], ["Ga", "1e", "2/3", "1/3", 0], ["F", "6l", 0.4003, 0.0627, 0.7918]], "relaxed_in": "r²SCAN", "starting_structure": "a calculated one from the Alexandria database"}, "values": {"refractive_index_at_long_wavelengths": 1.48, "electronic_permittivity": 2.19, "refractive_index_at_589_nm": 1.49, "birefringence_at_long_wavelengths": 0.006, "birefringence_at_589_nm": 0.007, "abbe_number": 78, "onset_of_direct_absorption_at_1_per_μm_eV": 6.24, "onset_above_band_gap_eV": 1.46, "onset_of_direct_absorption_at_10_per_μm_eV": 8.19, "direct_absorption_at_589_nm_per_μm": 0, "efficiency_of_an_ideal_solar_cell_0.5_μm_thick_by_direct_absorption_percent": 0.0}, "ground_state": {"method": "r²SCAN", "program": "dft", "energy_above_hull_meV_per_atom": 51, "magnetic_order": "none"}, "notes_on_the_results": {"notes": ["Every transition is moved up by 1.53 eV, which makes the least direct gap 4.81 eV, as in HSE06. The band gap in HSE06 is 4.79 eV, and without phonons nothing is absorbed between the two.", "The transition across r²SCAN's least direct gap, at Γ, is forbidden or nearly so: its Kane energy 2|p|²/m is under 0.01 eV. The first transition at that point whose mean Kane energy is 1 eV or more lies 3.01 eV higher.", "Direct absorption that is under 1 per μm, but can still matter in a thick piece, begins at the least direct gap of 4.81 eV.", "Some polarisation reaches 1 per μm at 5.98 eV, but from 6.81 to 7.12 eV none does, and only at 7.21 eV do they all. By axis, it is first reached at 5.98 eV across c and 7.13 eV along c. In between, the strongest absorption falls back to 0.89 per μm, at 6.85 eV.", "Up to 12 eV, the mean ε₂, smoothed, has peaks of 1.6 at 9.4 eV and 1.5 at 11.4 eV.", "Spin–orbit coupling, which is left out, narrows the band gap by 0.10 eV, and may move the onsets by as much.", "A weaker band lies below the main absorption, and the onset at 1 per μm may be either's."]}, "run_times": {"this_property": ["HSE06 single point (9 atoms, 4×4×4 k-mesh): 14 s on 16 vCPUs (AMD EPYC).", "r²SCAN single point with independent-particle optics, 2 runs (9 atoms, 150 k-points): 12 s (1 k-point for the optics, 21 empty bands) and 4.2 min (37 empty bands) on 4 vCPUs (AMD EPYC).", "Together these used 21 vCPU-minutes."]}}